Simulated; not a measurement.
{"formula": "GeO", "space_group": "Pca2_1", "property": "point defect", "of": {"defect": "interstitial Ge"}, "method": {"name": "HSE06 supercell at one k-point, with the atoms held where r²SCAN+rVV10 left them after a search in PBEsol, and corrected for its size", "program": "VASP 6.6.1, with our DFT code for the band gap and the permittivities, and pydefect 0.10.1 for the correction"}, "notes": ["Charges from +4 to −2 were calculated, in a supercell of 64 atoms whose images lie 10.5 Å apart. There, at one mean-value k-point, away from Γ, VASP relaxed 30 defect structures with PBEsol, and then, with r²SCAN+rVV10, the best at each charge that the defect held. A relaxation stops, often at its first step in the second functional, once it is predicted to gain under 4 meV more in the first or 8 meV in the second, and that gain is counted. One that runs out of steps may have up to 50 meV left. The size correction (after Kumagai and Oba) uses a static permittivity of 8.1 to 11.7 by axis.", "Each charge's spin was chosen at a k-point that splits degenerate levels, and in PBEsol unless another came close there, so a higher one may be the true one. Only the nearest neighbours are listed, so longer bonds may be left out.", "The remaining notes are on the crystal's structure and ground state.", "The gap in r²SCAN+rVV10 is typically 20 to 30% too narrow, by our tests."], "caution": "Some of these results are doubtful; see the notes after them.", "structure": {"cell": {"a": 5.054, "b": 5.268, "c": 4.739}, "sites": [["Ge", "4a", 0.0372, 0.22, 0], ["O", "4a", 0.1232, 0.0951, 0.369]], "relaxed_in": "r²SCAN+rVV10", "starting_structure": "a guess, made by putting other elements into another crystal's structure, and relaxing or resizing it with learned potentials"}, "values": {"host_band_gap_eV": 2.71, "stable_charges": [2, 0, -1, -2], "transition_levels": [{"charges": "+2/0", "above_valence_band_eV": 0.74, "below_conduction_band_eV": 1.97}, {"charges": "0/-1", "above_valence_band_eV": 1.94, "below_conduction_band_eV": 0.77}, {"charges": "-1/-2", "above_valence_band_eV": 2.09, "below_conduction_band_eV": 0.63}]}, "ground_state": {"method": "r²SCAN+rVV10", "program": "our DFT code", "energy_above_hull_meV_per_atom": 170, "magnetic_order": "none"}, "notes_on_the_results": {"notes": ["VASP then ran HSE06 on five of the defect's structures and on the perfect cell, with the atoms held. Those are the states that were stable in r²SCAN or might become so, and the hybrid hasn't tested any other charge. The valence-band top is the perfect cell's highest level, moved by r²SCAN's step from its k-point to the true top, and the gap of 2.7 eV is HSE06's by our DFT code.", "As the Fermi level rises through the gap, the defect's charge goes from +2 to 0, then −1, then −2. (+2/0) lies 0.74 eV above the valence-band top and 1.97 eV below the conduction-band bottom. It takes more than one electron at once (negative U), and there the charge +1 lies 0.29 eV higher. (0/−1) lies 1.94 eV above the valence-band top and 0.77 eV below the conduction-band bottom. (−1/−2) lies 2.09 eV above the valence-band top and 0.63 eV below the conduction-band bottom.", "Counting from the valence-band top, the study from r²SCAN+rVV10's energies, in the same gap, has (+2/0) at 0.66 eV; (0/−1) at 1.79 eV; (−1/−2) at 1.97 eV.", "At a charge of +2, it has 1 O at 1.90 Å, and one Ge atom has moved 1.0 Å away from it. At a charge of 0, it has 1 O at 1.84 Å, and one O atom has moved 1.2 Å off its site. At a charge of −1, with one unpaired electron and 58% of the atoms' spin on three Ge, it has 1 O at 1.84 Å, and one O atom has moved 2.0 Å off its site. At a charge of −2, it has 1 O at 1.87 Å, and one O atom has moved 2.0 Å off its site.", "The charge −1 is stable by only 0.07 eV, which is within this method's error, so it may not be stable at all. HSE06 often makes so wide a gap too narrow, by a few tenths of an eV or, in the widest, by over 2 eV, so levels may lie further from one edge or both than is given, and one just inside the true gap may be missed."], "on_the_method": {"known_error": "This sort of defect wasn't checked systematically, but donors' levels deeper than 0.1 eV were 0.3 eV from measured ones on average, and anion vacancies' 0.5 eV."}}, "run_times": {"this_property": ["Our DFT code, r²SCAN single point, 2 runs (8 atoms): 8 s (96 k-points) and 16 s (300 k-points) on 4 vCPUs (AMD EPYC).", "Our DFT code, r²SCAN single point with band energies, 2 runs (8 atoms, 96 k-points): 10 s (bands at 21 k-points) and 19 s (bands at 114 k-points) on 4 vCPUs (AMD EPYC).", "Our DFT code, HSE06 single point with band energies (8 atoms, 5×5×5 k-mesh, bands at 2 k-points): 34 s on 16 vCPUs (AMD EPYC).", "Our DFT code, r²SCAN single point with band energies (8 atoms, 192 k-points, bands at 4 k-points): 9 s on 4 vCPUs (AMD EPYC).", "Our DFT code, r²SCAN DFPT Γ-point phonons, permittivity and Born charges with their ground state (8 atoms, 108 k-points, further k-points of its own for the field's response): 20 s on 16 vCPUs (AMD EPYC).", "pydefect, finite-size charge corrections, 34 runs: 2 to 3 s each on 4 vCPUs (AMD EPYC), summing to 77 s.", "Its runs, timed or not, include those on the perfect crystal, and the semilocal search for the defect's structures."]}}